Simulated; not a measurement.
{"formula": "RbLiNpO3", "space_group": "Cmcm", "property": "Mössbauer parameters", "of": {"nucleus": "237Np"}, "method": {"name": "r²SCAN", "program": "dft", "known_error": "In our tests its isomer shifts missed 6 measured ones by 6 mm/s on average, of a range of 92."}, "notes": ["The parameters are for atoms at rest. They are calculated with harder PAW data than usual. Velocities are for the γ ray of 59.54 keV. They are calculated without the U, on the structure and in the magnetic order that r²SCAN+U gave. The coupling is eQVzz, for the ground level's tabulated quadrupole moment Q of +3886 mb (Stone, IAEA, INDC(NDS)-0833, 2021).", "The isomer shift is against NpAl₂, from the density at the nucleus by a straight line that is fitted to the measured shifts of 6 sites. So few sites, of which only one is in a metal, make the known error itself unsure. The one of Np(VI) was missed by 16 mm/s when it was left out of the fit. We haven't compared this nucleus's calculated couplings with measured ones.", "Spin–orbit coupling is left out, which can move the gradients at and beside Np. In our tests it moved some heavy elements' by next to nothing, and Bi's in Bi₂Se₃ by over half.", "The gradients are those of the magnetic state, whose order, uneven filling of the orbitals or slight distortion can give a site a gradient or an asymmetry that the structure's symmetry forbids.", "The remaining notes are on the crystal's structure and ground state.", "The ground state's moments on neptunium are the spins alone, without the orbital moments that spin–orbit coupling brings. The real moments on neptunium, and their order, may be quite different, or they may vanish.", "r²SCAN+U can choose the wrong magnetic order, or give one to a crystal that really has none."], "caution": "The crystal's structure or ground state is in some doubt; see the notes after the results.", "values": {"sites": {"Np": {"isomer_shift_mm_per_s": -7, "quadrupole_coupling_mm_per_s": null}}}, "structure": {"cell": {"a": 3.548, "b": 12.343, "c": 8.965}, "sites": [["Rb", "4c", 0, 0.2671, 0.25], ["Li", "4c", 0, 0.5456, 0.25], ["Np", "4a", 0, 0, 0], ["O", "4c", 0, 0.9658, 0.25], ["O", "8f", 0, 0.3938, 0.5552]], "relaxed_in": "r²SCAN+U (U = 1 eV on Np)", "starting_structure": "a calculated one from the Alexandria database"}, "ground_state": {"method": "r²SCAN+U", "program": "dft", "energy_above_hull_meV_per_atom": 0, "magnetic_order": "antiferromagnetic"}, "notes_on_the_results": {"notes": ["At Np the calculation gives a quadrupole coupling eQVzz of +107.63 mm/s, from Vzz = +55.0 at 60° to its shortest bond (to O) and η = 0.63, with Vzz in 10²¹ V/m².", "No quadrupole coupling is given as a value, since the f shell may be partly filled, and this calculation can't be relied on for which of its orbitals are filled.", "No hyperfine field is given, since at Np it usually comes mostly from the 5f electrons' orbital moment, which needs spin–orbit coupling.", "The remaining notes are on the crystal's structure and ground state.", "The electrons with a U may settle in several states, and this is the lowest that a search found in this cell."]}, "run_times": {"this_property": ["r²SCAN single point (12 atoms, 81 k-points, spin-polarised): 64 s on 4 vCPUs (Intel Xeon).", "r²SCAN single point (12 atoms, 270 k-points, spin-polarised): 67 s on 16 vCPUs (Intel Xeon).", "r²SCAN single point with electric field gradients (12 atoms, 270 k-points, spin-polarised, 800 eV cutoff): 95 s on 16 vCPUs (Intel Xeon).", "Together these used 47 vCPU-minutes."]}}